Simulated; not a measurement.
{"formula": "PaCl4", "space_group": "I4_1/amd", "property": "magnetic ground state among collinear orders", "method": {"name": "r²SCAN+rVV10", "program": "dft", "known_error": "On compounds of Ce, Yb and the actinides in our tests, it told rightly whether a magnet has a net moment or is an antiferromagnet in 29 of 41, and gave moments to 30 of 43 that have no magnetic order."}, "notes": ["The moments are spins alone, and a site's is that within a sphere whose radius is about 0.4 of its atom's shortest bond.", "The values with spin–orbit coupling rest on a further run, with no atom moved and the spins started along c. All the others leave it out.", "Few compounds of Pa have been made, so a missing competing phase is likelier than usual.", "A partly filled 5f shell has several states in r²SCAN, and a calculation can end in one that is up to 0.1 eV per atom above the lowest, with another gap and another ranking of the magnetic orders.", "The moments on protactinium are the spins alone, without the orbital moment, which opposes the spin and is usually as large or larger. The real moments on protactinium, and their order, may be quite different, or they may vanish.", "r²SCAN puts the filled 5f levels of protactinium too high and the empty ones too low, so the real gap may be much wider than r²SCAN's, as it was by 1.5 to 2 eV in our tests of three dioxides.", "With spin–orbit coupling a gap in r²SCAN+rVV10 is usually too narrow, so it needn't be nearer the real one than the gap without."], "caution": "Some of these results are doubtful; see the notes after them.", "structure": {"origin_choice": 2, "cell": {"a": 8.384, "c": 7.481}, "sites": [["Pa", "4a", 0, 0.75, 0.125], ["Cl", "16h", 0, 0.0619, 0.2009]], "relaxed_in": "r²SCAN+rVV10", "starting_structure": "a measured one from the Crystallography Open Database"}, "values": {"magnetic_order": "antiferromagnetic", "kind_of_order_is_decided_in_this_method": true, "net_moment_μB_per_formula_unit": 0.0, "site_moments_μB": {"Pa": [0.92, -0.92]}, "with_spin_orbit": {"sizes_of_spin_moments_μB": {"Pa": 0.84}}, "without_it_on_the_same_k_points": {"sizes_of_spin_moments_μB": {"Pa": 0.92}}, "list_of_orders": [{"order": "the ground state's order (spins opposed in all of the Pa–Pa pairs at 4.59 Å and 1/3 at 7.01 Å)", "energy_meV_per_magnetic_atom": -2.6}, {"order": "spins opposed in 3/4 of the Pa–Pa pairs at 4.59 Å and 5/12 at 7.01 Å", "energy_meV_per_magnetic_atom": -1.9}, {"order": "spins opposed in half of the Pa–Pa pairs at 4.59 Å and half at 7.01 Å", "energy_meV_per_magnetic_atom": -1.5}, {"order": "spins opposed in half of the Pa–Pa pairs at 4.59 Å and 5/6 at 7.01 Å", "energy_meV_per_magnetic_atom": -1.3}, {"order": "parallel spins", "energy_meV_per_magnetic_atom": 0}]}, "ground_state": {"method": "r²SCAN+rVV10", "program": "dft", "energy_above_hull_meV_per_atom": 0}, "notes_on_the_results": {"notes": ["By their coarse meshes of k-points, the list's energies can be several meV off.", "Spins are opposed in all of the Pa–Pa pairs at 4.59 Å. The spins form alternating (110) layers, 3.0 Å apart.", "This is the lowest state found from seven collinear starts. The list's distances and energies, per Pa, are from rougher runs with fewer k-points, on the structure relaxed from parallel spins. With the full k-points, and relaxed only where that promised a gain, this state lies 2.6 meV per Pa below parallel spins. Relaxing this order promised next to no gain, so its structure is the one to which the parallel start relaxed. The list leaves out further states, from −0.6 up."]}}